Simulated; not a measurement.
{"formula": "Ti3Mo", "space_group": "Fm-3m", "property": "magnetic ground state among collinear orders", "method": {"name": "r²SCAN", "program": "dft", "known_error": "On metals with no moment on V to Ni or in an f shell in our tests, it told rightly whether a magnet has a net moment or is an antiferromagnet in 4 of 7, gave moments to 7 of 18 that have no magnetic order, and made weak magnets' moments several times too large. Its competing phases and elements may have used any of our builds. Put on one zero, their energies agreed within 0.13 meV per atom in nine of ten, but about one magnetic run in fifty ended in another state."}, "notes": ["The moments are spins alone, and a site's is that within a sphere whose radius is about 0.4 of its atom's shortest bond.", "A label such as Ti1 counts that element's sites, in the structure's order.", "The polarisation is averaged over about 0.1 eV.", "r²SCAN can give a metal moments that are too large, or that the real one lacks, and can choose the wrong order."], "caution": "Some of these results are doubtful; see the notes after them.", "values": {"magnetic_order": "ferrimagnetic", "kind_of_order_is_decided_in_this_method": true, "net_moment_μB_per_formula_unit": 2.66, "magnetisation_T": 0.47, "site_moments_μB": {"Ti1": 1.08, "Ti2": 0.65, "Mo": -0.51}, "spin_polarisation_at_fermi_level_percent": 18, "list_of_orders": [{"order": "the ground state's order (spins opposed in all of the Mo–Ti2 pairs at 2.78 Å and none of the Ti1–Ti1 pairs at 4.54 Å)", "energy_meV_per_magnetic_atom": 0}, {"order": "spins opposed in 2/3 of the Ti1–Ti1 pairs at 4.54 Å (0.8 μB on only 1/3 of the Ti and 0.1 μB on Mo)", "energy_meV_per_magnetic_atom": 46}, {"order": "no moments", "energy_meV_per_magnetic_atom": 57}]}, "structure": {"cell": {"a": 6.419}, "sites": [["Ti", "4a", 0, 0, 0], ["Ti", "8c", 0.25, 0.25, 0.25], ["Mo", "4b", 0.5, 0.5, 0.5]], "relaxed_in": "r²SCAN", "starting_structure": "a calculated one from the Open Quantum Materials Database"}, "ground_state": {"method": "r²SCAN", "program": "dft", "energy_above_hull_meV_per_atom": 57}, "notes_on_the_results": {"notes": ["By their coarse meshes of k-points, the list's energies can be several meV off.", "Another structure of this formula, one built by analogy with a form of Zr₃Mo, in space group Immm, lies 37 meV per atom below the crystal.", "This is the lowest state found from 11 collinear starts. The list's distances and energies, per Ti, are from rougher runs with fewer k-points, on the structure relaxed from parallel spins. Some spins of a parallel start turned over by themselves, so there is no relaxed parallel state to compare with."]}}